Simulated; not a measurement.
{"formula": "RaAu2F8", "space_group": "I-4", "property": "electric field gradients and quadrupole couplings", "method": {"name": "r²SCAN", "program": "dft", "known_error": "These runs use's own PAW data, which differ from the ground state's."}, "notes": ["The gradients are for atoms at rest. Vzz is the tensor's principal value of largest size. A coupling is the size of eQVzz/h, for the isotope's tabulated quadrupole moment Q (Stone, IAEA, INDC(NDS)-0833, 2021). A site's number counts its element's sites in the structure's order.", "Spin–orbit coupling is left out, which can move the gradients at and beside Au. In our tests it moved some heavy elements' by next to nothing, and Bi's in Bi₂Se₃ by over half.", "We haven't compared a gradient at Ra1 and Ra2 with measurement, so the known error doesn't cover it.", "The remaining notes are on the crystal's structure and ground state.", "Rough estimates, from structures that learned potentials relaxed, put some other structures of this formula higher, and DFT didn't calculate them.", "Nearly all the compounds of Ra from which the hull is built are copies of like elements' compounds, so a missing competing phase is likelier than usual.", "In our tests on compounds of Rh, Ir, Pd, Pt or Au with oxygen or a halogen, the gap in r²SCAN was typically 30 to 50% narrower than HSE06's, which may itself be too wide.", "With spin–orbit coupling a gap in r²SCAN is usually too narrow, so it needn't be nearer the real one than the gap without."], "structure": {"cell": {"a": 9.929, "c": 7.609}, "sites": [["Ra", "2a", 0, 0, 0], ["Ra", "2c", 0, 0.5, 0.25], ["Au", "8g", 0.1624, 0.219, 0.6252], ["F", "8g", 0.0175, 0.8189, 0.7071], ["F", "8g", 0.0462, 0.7848, 0.2792], ["F", "8g", 0.108, 0.6101, 0.9629], ["F", "8g", 0.1558, 0.25, 0.0418]], "relaxed_in": "r²SCAN", "starting_structure": "a guess, made by putting other elements into another crystal's structure, with its cell estimated from like compounds, by learned potentials and a fit to DFT's volumes"}, "values": {"sites": {"Ra1": {"Vzz_1e21_V_per_m2": -10.3, "asymmetry": 0.0}, "Ra2": {"Vzz_1e21_V_per_m2": -15.6, "asymmetry": 0.0}, "Au": {"Vzz_1e21_V_per_m2": -16.1, "asymmetry": 0.16, "Vzz_axis": "at 87° to its shortest bond (to F)", "isotope": "197Au", "quadrupole_coupling_size_MHz": 212, "highest_NQR_line_MHz": 107}, "F1": {"Vzz_1e21_V_per_m2": 22.8, "asymmetry": 0.1}, "F2": {"Vzz_1e21_V_per_m2": 20.8, "asymmetry": 0.08}, "F3": {"Vzz_1e21_V_per_m2": 23.2, "asymmetry": 0.05}, "F4": {"Vzz_1e21_V_per_m2": 21.9, "asymmetry": 0.06}}}, "ground_state": {"method": "r²SCAN", "program": "dft", "energy_above_hull_meV_per_atom": 0, "magnetic_order": "none"}, "notes_on_the_results": {"notes": ["By Löwdin's projections in the DFT code, Au's d orbitals hold 8.82 electrons, and dxy + dx²−y² − (dxz + dyz)/2 − dz² is −0.89, with z along the axis of Vzz. These counts move charge from anions to cations, so they compare only between sites with like neighbours, and to about 0.03 electron. A positive imbalance makes Vzz more positive, but uneven p orbitals, which aren't counted, often outweigh it.", "The gradient at Au is less sure than the known error says. Those of linear gold(I) were 11 to 38% too small, and those of square-planar gold(III) up to 1.9 mm/s off, most of all where the measured one is near zero."]}, "run_times": {"this_property": ["r²SCAN single point with electric field gradients (22 atoms, 96 k-points): 37 s on 4 vCPUs (Intel Xeon).", "r²SCAN single point (22 atoms, 96 k-points): 81 s on 4 vCPUs (Intel Xeon).", "Together these used 7.9 vCPU-minutes."]}}